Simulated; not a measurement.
{"formula": "Ca2Cu2Ga", "space_group": "Immm", "property": "Bader charges", "method": {"name": "r²SCAN, with Bader's analysis of the density", "program": "our DFT code", "known_error": "In our tests on over 100 crystals, our DFT code's and VASP's mean charges of an element differed by 0.01 e in the median, and by about 0.3 e at most, in perchlorates, where our DFT code's match a calculation with all the electrons."}, "notes": ["A Bader charge is not an oxidation state: in a salt it's usually smaller, and in an alloy it also counts how the atoms share the space.", "Our own script averages the atoms' charges, and gives any maximum of the density on a bond between two like atoms of a non-metal or metalloid to those atoms.", "Electrons between the atoms, as in an electride, count as an atom's unless the density has a maximum there."], "structure": {"cell": {"a": 4.264, "b": 5.359, "c": 8.97}, "sites": [["Ca", "4i", 0, 0, 0.3058], ["Cu", "4g", 0, 0.2529, 0], ["Ga", "2b", 0, 0.5, 0.5]], "relaxed_in": "r²SCAN", "starting_structure": "a calculated one from the Materials Project"}, "values": {"mean_charges_e": {"Ca": 1.32, "Cu": -0.84, "Ga": -0.96}, "mean_basin_volumes_Å3": {"Ca": 14.9, "Cu": 22.4, "Ga": 27.8}}, "ground_state": {"method": "r²SCAN", "program": "our DFT code", "energy_above_hull_meV_per_atom": 0, "magnetic_order": "none"}, "run_times": {"this_property": ["Our DFT code, r²SCAN single point with Bader charges (5 atoms, 864 k-points): 13 s on 4 vCPUs (AMD EPYC)."]}}